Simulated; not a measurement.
{"formula": "Cu3Si", "space_group": "Cmmm", "property": "phonon-limited electrical resistivity", "method": {"name": "Harmonic phonons and their coupling to the electrons by linear response in r²SCAN, without spin–orbit coupling, and then the Boltzmann equation, whose result our own script scales to the converged plasma energy", "program": "dft", "known_error": "In our tests it gave 0.35 to 1.6 times the measured resistivities of 37 compounds, and typically 0.85 times."}, "notes": ["The mesh of phonons stands for a supercell 13 Å wide. The electrons' smearing of 0.4 eV, with which the phonons were calculated, can hide a weak charge-density wave. For the sums over the Fermi surface, the phonons and their coupling were interpolated onto a much denser mesh.", "The resistivity that is given without an axis is the inverse of the conductivity's mean over directions, the mean free path is a mean too, and the plasma energy a root mean square.", "In our tests on 20 superconductors, λ in r²SCAN was typically 1.5 times the value inferred from experiment."], "caution": "Some of these results are doubtful; see the notes after them.", "structure": {"cell": {"a": 5.036, "b": 7.008, "c": 2.648}, "sites": [["Cu", "2a", 0, 0, 0], ["Cu", "4f", 0.25, 0.25, 0.5], ["Si", "2b", 0.5, 0, 0]], "relaxed_in": "r²SCAN", "starting_structure": "a calculated one from the Alexandria database"}, "values": {"resistivity_300K_microohm_cm": 6.7, "resistivity_by_axis_300K_microohm_cm": {"a": 7.1, "b": 7.1, "c": 6.1}, "resistivity_rise_300K_percent_per_K": 0.37, "resistivity_77K_microohm_cm": 0.95, "resistivity_of_8nm_wire_along_best_of_three_axes_300K_microohm_cm": 13, "current_weighted_mean_free_path_300K_nm": 13, "drude_lifetime_300K_fs": 12, "electronic_thermal_conductivity_by_wiedemann_franz_300K_W_per_m_K": 110, "plasma_energy_eV": 7.9, "plasma_energy_by_axis_eV": {"a": 7.4, "b": 7.9, "c": 8.3}, "root_mean_square_fermi_speed_1e6_m_per_s": 1.01, "states_of_both_spins_at_fermi_level_per_eV_per_atom": 0.27, "electron_phonon_coupling_lambda": 0.35, "transport_electron_phonon_coupling": 0.38, "phonon_energy_below_which_half_of_the_transport_coupling_lies_meV": 19, "phonon_energy_below_which_half_of_the_resistivity_at_77K_lies_meV": 13}, "measured": ["Measured on Cu3Si (phase not stated): resistivity 53 μΩ cm (film, 293 K)."], "ground_state": {"method": "r²SCAN", "program": "dft", "energy_above_hull_meV_per_atom": 92, "magnetic_order": "none"}, "notes_on_the_results": {"notes": ["In μΩ cm, the resistivity is 1207 times the transport coupling, λ_tr, over the square of the plasma energy in eV, times 0.94 for how fully 300 K excites the phonons, and times 0.97 for the rest: the current favours the states that scatter least, and the bands change within kT of the Fermi level. The rise with temperature and the value at 77 K are by Ziman's formula, which at 77 K lay 10 to 80% above the full Boltzmann equation in our tests.", "The wire is a square one along c, the best of three directions at right angles, whose walls scatter every electron diffusely. Wires in other directions may differ: in our two tests on cubic metals, they gave up to 7% more in NiAl, and about twice as much in ReO₃.", "The mean free path isn't scaled to the converged plasma energy, and its convergence with the mesh for the Fermi surface wasn't checked. With an eighth of the points on the mesh for the Fermi surface, the resistivity comes out within 1%, and the wire's differs by under 1%. The full mesh's density of states is within 3% of the converged one. The phonons' own mesh wasn't refined. The phonons were calculated directly at none of the wavevectors that would double the primitive cell, so an instability there could be missed.", "The remaining notes are on the crystal's structure and ground state.", "Another structure of this formula, one built by analogy in space group Pmmn, lies 80 meV per atom below the crystal."]}, "run_times": {"this_property": ["r²SCAN single point (4 atoms, 224 k-points): 4 s on 4 vCPUs (Intel Xeon).", "r²SCAN relaxation (4 atoms, 768 k-points, 7 steps): 15 s on 4 vCPUs (Intel Xeon).", "r²SCAN relaxation (4 atoms, 4,394 k-points, 7 steps): 17 s on 16 vCPUs (Intel Xeon).", "r²SCAN DFPT electron–phonon coupling with its ground state, Boltzmann resistivity and Eliashberg equations (4 atoms, 1,215 k-points, 45-point q-mesh, 23,040-point fine k- and q-mesh): 9.0 min on 60 vCPUs (Intel Xeon).", "Together these used 9.1 vCPU-hours."]}}